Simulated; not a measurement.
{"formula": "Cd2Sn2Sb3P", "space_group": "C2", "property": "spin–orbit splittings at the band edges", "method": {"name": "r²SCAN with spin–orbit coupling", "program": "dft", "known_error": "In our tests on 11 semiconductors with no atom heavier than tellurium, r²SCAN's split-off energies were typically 5% under the measured ones (in Carrier and Wei, arXiv:cond-mat/0403409), while its gaps are usually too narrow, and its spin splittings have had only one test against measurement (Sakano et al., arXiv:1205.3005)."}, "notes": ["The bands, and so the gap, were made self-consistent with spin–orbit coupling, with no atom moved."], "caution": "The crystal's structure or ground state is in some doubt; see the notes after the results.", "structure": {"cell": {"a": 13.969, "b": 6.405, "c": 6.342, "beta": 116.16}, "sites": [["Cd", "4c", 0.1146, 0, 0.8412], ["Sn", "4c", 0.121, 0.4641, 0.3846], ["Sb", "2a", 0, 0.7269, 0], ["Sb", "4c", 0.2497, 0.7255, 0.7581], ["P", "2b", 0, 0.2409, 0.5]], "relaxed_in": "r²SCAN+rVV10", "starting_structure": "a calculated one from the Open Quantum Materials Database"}, "values": {"r²SCAN_gap_without_the_coupling_eV": 0.09, "r²SCAN_gap_with_the_coupling_eV": 0.0}, "ground_state": {"method": "r²SCAN+rVV10", "program": "dft", "energy_above_hull_meV_per_atom": 17, "magnetic_order": "none"}, "notes_on_the_results": {"notes": ["With the coupling any gap is under 0.05 eV in this functional, so there are no band edges to tell of.", "HSE06 with the coupling keeps a gap, of 0.21 eV.", "The remaining notes are on the crystal's structure and ground state.", "In r²SCAN+rVV10, a gap as narrow as this crystal's is often half the real one, or less."]}, "run_times": {"this_property": ["r²SCAN single point (8 atoms, 36 k-points): 6 s on 4 vCPUs (AMD EPYC).", "r²SCAN single point (8 atoms, 360 k-points): 10 s on 16 vCPUs (AMD EPYC).", "r²SCAN single point with band energies (8 atoms, 200 k-points, bands at 242 k-points): 26 s on 16 vCPUs (AMD EPYC).", "r²SCAN single point with band energies, 2 runs (8 atoms, 200 k-points, bands at 5 k-points): 20 to 21 s each on 4 vCPUs (AMD EPYC).", "r²SCAN+SOC single point with band energies (8 atoms, 135 k-points, with a search for the band edges over many further k-points): 5.6 min on 16 vCPUs (AMD EPYC).", "Together these used 1.7 vCPU-hours."]}}